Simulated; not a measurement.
{"formula": "Ca2Ag2Au15", "space_group": "R-3m", "property": "plasma frequency and Fermi velocity", "method": {"name": "r²SCAN", "program": "The DFT code and BoltzTraP2 26.3.1", "known_error": "In our tests on 28 metals, its plasma frequencies missed the measured ones by 13% in the median and were mostly too high, most of all in the magnets Fe and FeSn, at 1.7 and 2.6 times the measured."}, "notes": ["BoltzTraP2 interpolated the bands from 3560 irreducible k-points. The sums over the Fermi surface are at 300 K, without spin–orbit coupling. The plasma frequency is Drude's, unscreened. All electrons are taken to have one mean free path λ, which isn't calculated. Correlations that make electrons heavier are left out."], "values": {"plasma_frequency_eV": 5.07, "rms_fermi_velocity_1e5_m_per_s": 8.52, "resistivity_times_mean_free_path_1e-16_ohm_m2": 17.2, "lowest_plasma_frequency_eV": 4.65, "highest_plasma_frequency_eV": 5.82, "resistivity_times_mean_free_path_along_best_axis_1e-16_ohm_m2": 13.6, "resistivity_times_mean_free_path_along_worst_axis_1e-16_ohm_m2": 19.9}, "structure": {"cell": {"a": 9.545, "c": 14.143}, "sites": [["Ca", "6c", 0, 0, 0.3445], ["Ag", "6c", 0, 0, 0.0979], ["Au", "9d", 0.5, 0, 0.5], ["Au", "18f", 0.3079, 0, 0], ["Au", "18h", 0.1643, 0.8357, 0.4859]], "relaxed_in": "r²SCAN", "starting_structure": "a calculated one from the Alexandria database"}, "ground_state": {"method": "r²SCAN", "program": "dft", "energy_above_hull_meV_per_atom": 27, "magnetic_order": "none"}, "notes_on_the_results": {"notes": ["The plasma frequency is 4.65 eV in the ab plane and 5.82 along c, with a root mean square of 5.07. On their own k-mesh, these sums have 0.27 states per eV and atom at the Fermi level.", "The resistivity times λ is 19.9 × 10⁻¹⁶ Ω m² in the ab plane and 13.6 along c, with a harmonic mean of 17.2."]}, "run_times": {"this_property": ["r²SCAN single point with band energies, 18 runs (19 atoms, 112 k-points): from 17 s (bands at 31 k-points) to 4.8 min (bands at 593 k-points) on 16 vCPUs, summing to 38 min.", "BoltzTraP2, band interpolation and Boltzmann transport, 5 runs (19 atoms): from 5 s (5 bands, 31 irreducible k-points) to 11 s (6 bands, 1,243 irreducible k-points) on 4 vCPUs (AMD EPYC), summing to 42 s.", "BoltzTraP2, band interpolation and Boltzmann transport (19 atoms, 6 bands, 3,560 irreducible k-points): 53 s on 32 vCPUs (Intel Xeon).", "Together these used 11 vCPU-hours."]}}